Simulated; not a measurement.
{"formula": "Ba2Ca4Bi3F2", "space_group": "I4/mmm", "property": "orbital make-up of the electronic states", "method": {"name": "r²SCAN+rVV10, with Löwdin's projections of the states", "program": "our DFT code", "known_error": "In our tests on 61 crystals, our DFT code and VASP agreed within 0.05 eV on a centre and 1 point on a share nine times in ten, but another choice of orbitals often changes a share by 10 to 60% of itself, and typically moves a centre by 0.1 eV, or by 0.3 for an early metal's d and 0.7 for a metal's p."}, "notes": ["Our DFT code projects the states on free atoms' orbitals, made orthogonal by Löwdin's method, and our own script averages over energy, so counts and shares are approximate.", "A shell's centre is the mean energy of the middle 80% of its filled states, over all its element's atoms, and its marks are the means around their 10% and 90% points. Its count includes its share of the bonds, so a formally empty shell has one too.", "What a shell has below the lowest energy that is counted, as in the 2s bands of N, O and F, is left out, so its count can be short.", "Energies are from the Fermi level, and states are counted down to −12 eV, or −17 for Ba 5p and Bi 6s. A shell may have gaps between its marks, so its centre is a mean and needn't be a level. Weight in a distant band can pull a mark far out, and the centre too.", "Densities of states are of both spins, and are converged to about 5%, except beside narrow peaks and in dips. Those at the Fermi level are averaged over about 0.1 eV, so beside a steep edge they take in its tail.", "The rest of the states lies in shells that aren't named, such as most elements' outer s, or in no orbital, as between the atoms. Most metals' empty p shells aren't projected on, so their neighbours' counts and shares take in part of that weight.", "The empty d shells of Ba and Ca are projected on for the shares, and not for the counts.", "The d shells of Ba and Ca are wide enough to take in part of the neighbours' states, so their weight at the Fermi level can be too high.", "These states are calculated without spin–orbit coupling, which would split Ba 5p and Bi 6p.", "The remaining notes are on the crystal's structure and ground state.", "r²SCAN+rVV10 can give a metal moments that are too large, or that the real one lacks, and can choose the wrong order."], "caution": "The crystal's structure or ground state is in some doubt; see the notes after the results.", "values": {"filled_shells": {"Ba 5p": {"electrons_per_atom": 6.0, "centre_eV": -14.59, "lower_mark_eV": -14.8, "upper_mark_eV": -14.3}, "Bi 6s": {"electrons_per_atom": 1.8, "centre_eV": -11.25, "lower_mark_eV": -11.8, "upper_mark_eV": -10.9}, "Bi 6p": {"electrons_per_atom": 4.9, "centre_eV": -2.72, "lower_mark_eV": -3.8, "upper_mark_eV": -1.9}, "F 2p": {"electrons_per_atom": 5.8, "centre_eV": -8.41, "lower_mark_eV": -8.8, "upper_mark_eV": -8.1}}, "states_at_the_fermi_level_per_eV_per_atom": 0.33, "mean_states_per_eV_per_atom_in_ranges_from_the_fermi_level": {"−1.5 to 0 eV": 0.061, "−0.3 to 0 eV": 0.27, "0 to 0.3 eV": 0.24, "0 to 1.5 eV": 0.77}, "shares_at_the_fermi_level_percent": {"Ba 5d": 68, "Ca 3d": 15, "Bi 6p": 3, "the rest": 13}, "states_at_the_fermi_level_per_eV_per_atom_of_its_element": {"Ba 5d": 1.24, "Ca 3d": 0.13, "Bi 6s": 0.005, "Bi 6p": 0.038, "F 2p": 0.007}}, "structure": {"cell": {"a": 4.904, "c": 26.934}, "sites": [["Ba", "4e", 0, 0, 0.299], ["Ca", "8g", 0, 0.5, 0.0796], ["Bi", "2a", 0, 0, 0], ["Bi", "4e", 0, 0, 0.1619], ["F", "4e", 0, 0, 0.4158]], "relaxed_in": "r²SCAN+rVV10", "starting_structure": "a calculated one from the Alexandria database"}, "ground_state": {"method": "r²SCAN+rVV10", "program": "our DFT code", "energy_above_hull_meV_per_atom": 54, "magnetic_order": "ferromagnetic", "kind_of_order_is_decided_in_this_method": false}, "notes_on_the_results": {"notes": ["Within 1.5 eV of the Fermi level the density of states, per eV and atom and averaged over about 0.1 eV, is highest (1.22) at +1.20 eV. Unaveraged, it is under 0.002, as in a gap or a very light band, from about −1.53 to −0.73 eV.", "The remaining notes are on the crystal's structure and ground state.", "The magnetic order is undecided, since a rougher run with opposed spins, which are slight within the atomic spheres, ended near or below parallel spins and wasn't followed up."]}, "run_times": {"this_property": ["Our DFT code, r²SCAN+rVV10 single point with density of states, 2 runs (11 atoms, 8×8×8 k-mesh, 14×14×14 k-mesh for the density of states, spin-polarised): 73 s to 1.8 min each on 16 vCPUs (AMD EPYC).", "Of these, the runs added for the analysis of the shells (methods run: r²SCAN+rVV10) used 29 vCPU-minutes.", "Of these, the runs added for the analysis of the Fermi level (methods run: r²SCAN+rVV10) used 19 vCPU-minutes.", "A calculation may also rest on runs that weren't added for it."]}}